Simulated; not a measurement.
{"fragment": "SiH3CH3", "formula": "SiCH6", "covered_by": "(EtCp)*, 5 in the cell, or 3.4 a nm²", "abbreviations": {"EtCp": "ethylcyclopentadienyl, C7H9"}, "face": "CoSi₂(111)", "about": "Part of a network of reactions for the thermal atomic layer deposition of CoSi2 on itself. The slab was cut from the crystal at rev-vdW-DF2's lattice (a = 5.349 Å), and is 10.7 Å thick, with its lowest 50% of atoms held and Si outermost. In rev-vdW-DF2 it had the lowest surface energy of 18 endings of 9 low-index faces that aren't polar, each in its smallest cell, at chemical potentials midway between those of the film's equilibria with its two neighbouring solids. In rev-vdW-DF2's tests of this slab with Cl, CO and an adatom, a finer k-mesh than the energies' moved an energy of adsorption by up to 0.02 eV (1.6%), a wider cell (where the site was the same) by 0.01 eV (1.2%), and more held layers by 0.09 eV (7.5%), where the percentages are of those energies' mean size.", "method": "Plane-wave PAW DFT in our DFT code. rev-vdW-DF2 made the structures and vibrations, from starts that learned potentials proposed, and r²SCAN+rVV10, optB88-vdW and RPBE are single points on those structures. optB88-vdW is close kin to rev-vdW-DF2, so their agreement shows little. RPBE has no dispersion, so it binds large fragments too weakly, to the slab and to each other. A star marks what is adsorbed. Energies are electronic, with no zero-point energy unless they say so. PET-MAD ran with D3 dispersion. The slab is Co48Si96, with its lowest 72 atoms held, in a cell of 1.49 nm² by 32.5 Å, with a dipole correction. Its k-mesh is 2×2 shifted for structures and 3×3 shifted for energies, which are extrapolated from a Gaussian smearing of 0.2 eV. Each energy had a search for lower electronic states. rev-vdW-DF2's also tested for a magnet, and the other methods have spin only where it found one. In a bond or a structure the slab's atoms are marked (s) and the layer's (l), and z is from the slab's highest atom under the layer alone. Atoms count as bonded within 1.22 times the sum of their covalent radii plus 0.1 Å, and hollows of different stacking aren't told apart. Wavenumbers are with the slab held still, so by the reduced mass the stretch of a bond to one of its atoms is too low, by up to about half where that atom is much the lighter. The layer is held still too, so the stretch of a heavy atom's bond to one of its light atoms can be several times too low. The layer's copies are spectators, and whatever the equation names is added to them. Every structure has that same count, which stay whole on the slab but are arranged anew, and its energy is taken against the layer alone, as its own search arranged it, which needn't be the lowest way. What is added can squeeze the spectators into the rest of a small cell, which can cost more than on a wide face at this coverage. Only a metal atom that is added, bare or in a complex, may bond to spectators, and not if one of its ligands is their like. Any other bond to one counts as another species, and so as another step. Whether such a layer would form, or last at a process's temperature, isn't tested here.", "the_layer_alone_in_rev-vdW-DF2": {"copies_by_their_bonds": {"C to 1 Co and 1 Si (×2); C to 1 Si": 1, "C to 1 Co and 1 Si; C to 1 Si (×2)": 1, "C to 1 Co; C to 1 Co and 1 Si; C to 1 Si": 1, "C to 1 Co; C to 1 Si (×2)": 1, "C to 1 Si": 1}}, "known_errors": ["Against 9 binding energies of H, O and small molecules on Ru, Rh and Ir, derived from measurements, the mean absolute error was 0.33 eV (29% of the mean size) in rev-vdW-DF2, 0.49 (43%) in r²SCAN+rVV10, 0.33 (29%) in optB88-vdW and 0.29 (25%) in RPBE. In rev-vdW-DF2, all of them were too strong. RPBE's error is mostly that of NH₃ and two alkanes, which it binds too weakly or not at all. In rev-vdW-DF2, 7 differences between them of over 0.2 eV (0.61 on average) were 25% off, and 100% had the right sign. So rev-vdW-DF2 missed our pass mark (0.2 eV and 25%, with differences under 50% off and 85% right in sign). Trends between faces are barely tested. No measured case had a halogen, a precursor or a large ligand, or was on Mo or a compound.", "That check is of clean faces. Among spectators only two values were checked, water's binding among O on Ru and CO's barrier to burning among O on Rh (with 0.44 of a layer, against the measured 0.5), and the mean absolute error was 0.18 eV (20% of the mean size) in rev-vdW-DF2, 0.33 (37%) in r²SCAN+rVV10, 0.18 (21%) in optB88-vdW and 0.27 (30%) in RPBE. These are too few for a pass.", "A lower arrangement may exist. A fragment that is no step's reactant has seldom had such a start.", "Of 161 random states and tops on covered faces, a search twice as long from another seed found one lower by over 0.1 eV for 29 (18%), by 1.12 eV at most, and only a higher one for 25. It found one for 1 of the 2 that had none.", "In 14 random cases with no spin in the narrower cells, VASP's r²SCAN+rVV10 gave the saddles' heights over their two ends within 0.008 eV of this program's on average (1.0% of their mean size), and 0.04 eV at worst."], "search": "The learned potential PET-MAD relaxed 56 starts, and then 32 changes to the lowest. The starts brought the free molecule down onto the layer or into a hole in it, or took its poses from the clean face, so a lower form may lie behind a barrier. Some were set aside, as two spectators came within bonding distance (2 starts); a spectator broke up (1 start). Another learned potential relaxed the lowest again. DFT relaxed 4 of the proposed structures.", "reaction": "SiH3CH3(g) → SiH3CH3*", "its_energy_eV": {"covered": {"rev-vdW-DF2": -0.32, "r²SCAN+rVV10": -0.32, "optB88-vdW": -0.43, "RPBE": 0.18, "range": "0.61 eV, 195% of their mean size (0.11 eV without RPBE)", "signs": "differ, but only by RPBE's"}, "clean": {"rev-vdW-DF2": -0.28, "r²SCAN+rVV10": -0.28, "optB88-vdW": -0.35, "RPBE": 0.14}}, "rise_from_the_clean_face_eV": {"rev-vdW-DF2": -0.04, "r²SCAN+rVV10": -0.04, "optB88-vdW": -0.09, "RPBE": 0.05, "range": "0.14 eV, of values near zero (0.05 eV without RPBE)", "signs": "differ, but only by RPBE's"}, "in_rev-vdW-DF2": {"bonded": "it lies clear of the slab", "bonded_on_the_clean_face": "no bond to the slab", "bonds_to_the_slab_Å": "none, and the nearest contact is 5.21 Å", "own_bonds_Å": {"C1–H2": 1.1, "C1–H3": 1.1, "C1–H4": 1.1, "C1–Si5": 1.88, "Si5–H6": 1.49, "Si5–H7": 1.5, "Si5–H8": 1.5}, "bader_charge_e": 0.0, "bader_charges_e": {"C1": -0.71, "H2": 0.01, "H3": 0.01, "H4": 0.02, "Si5": 2.66, "H6": -0.66, "H7": -0.66, "H8": -0.67}, "work_function_eV": {"the_layer_alone": 3.71, "with_it": 3.73}, "wavenumbers_cm-1": "42 47 49 63 91 116 218 507 519 684 855 858 911 927 930 1238 1410 1415 2148 2151 2162 2949 3023 3028", "to_the_nearest_spectators_Å": ["H6–H(l) 2.29", "H7–H(l) 2.45", "H4–C(l) 2.83"], "structure_Å": "C1 0.00 0.00 6.08; H2 -0.92 0.42 6.51; H3 0.85 0.36 6.68; H4 0.11 0.39 5.05; Si5 -0.06 -1.88 6.05; H6 -1.15 -2.36 5.15; H7 1.23 -2.46 5.58; H8 -0.33 -2.41 7.42; H(l) -0.99 -4.28 3.91; H(l) 2.62 -3.95 4.20; C(l) 1.20 0.02 2.47"}, "notes": ["Some of the clean face's values are from a cell of another width."], "run_times": ["a search for a fragment's layers with the learned potential PET-MAD (272 atoms): 11,290 s on 16 vCPUs (AMD EPYC).", "anneals by molecular dynamics, and relaxations with a learned potential, and not DFT (224 atoms): 123 s on one shared H100.", "relaxations with a learned potential, and not DFT, 2 runs (224 to 232 atoms): 2 to 6 s each on one shared H100.", "rev-vdW-DF2 relaxation of a slab in our DFT code, 8 runs (224 to 232 atoms): 333 to 865 s each on 16 vCPUs (AMD EPYC, Intel Xeon).", "rev-vdW-DF2 single point on a slab in our DFT code, with a search for lower electronic states, 2 runs (224 to 232 atoms): 541 to 606 s each on 32 vCPUs (AMD EPYC, Intel Xeon).", "a search for a fragment's poses with the learned potential PET-MAD (152 atoms): 346 s on 16 vCPUs (Intel Xeon).", "a search for a fragment's poses among spectators with the learned potential PET-MAD (232 atoms): 1,305 s on 16 vCPUs (AMD EPYC).", "r²SCAN+rVV10 single point on a slab in our DFT code, with a search for lower electronic states, 2 runs (224 to 232 atoms): 291 to 292 s each on 32 vCPUs (Intel Xeon).", "optB88-vdW single point on a slab in our DFT code, with a search for lower electronic states, 2 runs (224 to 232 atoms): 74 to 86 s each on 32 vCPUs (AMD EPYC).", "RPBE single point on a slab in our DFT code, with a search for lower electronic states, 2 runs (224 to 232 atoms): 72 to 98 s each on 32 vCPUs (AMD EPYC, Intel Xeon).", "rev-vdW-DF2 single point on a slab in our DFT code, with a search for lower electronic states (224 atoms): 81 s on 16 vCPUs (Intel Xeon).", "rev-vdW-DF2 force constants of an adsorbate by finite differences in our DFT code, 2 runs (232 atoms): 903 to 1,250 s each on 16 vCPUs (AMD EPYC, Intel Xeon)."]}